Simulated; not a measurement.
{"title": "Dissociative adsorption, on bare Ge(100), with buckled dimers (p(2×2)): Ta(NMe₂)₅ dissociates at its bond to NMe₂", "sort": "dissociative adsorption", "process": "Steps of this sort occur in chemical vapour and atomic layer deposition. These molecules and this surface are one of many combinations that were calculated for comparison, and need not be a working process.", "equation": "Ta(NMe₂)₅ → Ta(NMe₂)₄* + NMe₂*", "notation": "A star marks what is bound to the surface. NMe₂ is dimethylamido.", "surface": "bare Ge(100), with buckled dimers (p(2×2))", "molecules": ["Ta(NMe₂)₅, pentakis(dimethylamido)tantalum (PDMAT)"], "series": [{"series": "on several surfaces: Ta(NMe₂)₅ dissociates at its bond to NMe₂", "what_changes": "the surface", "here": "bare Ge(100), with buckled dimers (p(2×2))"}], "method": {"slab": "The slab was cut from the bulk crystal, with 7 atomic layers and an H-capped back. The lowest 2 layers and their H are held. The cell has r²SCAN+rVV10's own lattice constants. The p(2×2) buckling stands in for the real face's closely related c(4×2). For this record DFT relaxed all but the 32 held atoms of the slab's 72 (Ge₅₆H₁₆), in a periodic cell of 11.31 by 11.31 Å at 90° (1.28 nm²) that is 30 Å high.", "dft": "Plane-wave PAW DFT in our DFT code, with a cutoff of 510 eV (around which the plane waves fade out), a 2×2 mesh of k-points shifted from Γ by 0.5 and 0.5 of a step, Gaussian smearing of 0.01 eV and a dipole correction. Each gas is one molecule in a box, at the same cutoff. Structures were converged on r²SCAN+rVV10's own forces, to 0.03 eV/Å unless a doubt says otherwise, by our optimiser, in which a learned potential only chooses the next point. Each energy is then a single point with a search for lower electronic states, magnetic ones included. The values in HSE06-D3(BJ), rev-vdW-DF2 and RPBE are such single points on r²SCAN+rVV10's structures, and not those methods' own minima or saddles. RPBE has no dispersion term, so can put a state that dispersion binds, as it does a large adsorbed molecule, far too high.", "search": "Paths were searched with the potential PET-MAD (PET-MAD-S 1.6, learned from r²SCAN without spin), with D3(BJ) added. From 8 choices of reacting atoms it relaxed 224 poses with the bonds half made, tried to climb from 32 of them to saddles, and drove the bonds from 20 other starts, and found 11 paths, repeats included. The choices were of these sorts: with the molecule's Ta brought to a Ge atom bonded to three Ge, and its N to a Ge atom bonded to three Ge, across the bond between those; with the molecule's Ta brought to a Ge atom bonded to three Ge, and its N to a Ge atom bonded to three Ge. A second learned potential made 179 further searches for saddles and relaxed 200 poses of the adsorbed gas. The path that is given began as the second potential's proposal. 4 of the lowest paths were then tried in DFT. The record gives one that runs downhill from the gas if there is one, and otherwise the lowest, preferring those without side reactions. Each saddle has a negative curvature in DFT, and was followed down on both sides. A lower path, or another reaction altogether, may exist. Any barrier between the gas and the path's start wasn't searched for in DFT.", "zero_point_terms": "They are harmonic, from the vibrations of 15 atoms at and around the reacting bonds, with all the others held. Each is for r²SCAN+rVV10's own states, and needn't suit a method whose value is between others. None is given for a value whose free molecule isn't wholly among those atoms. ", "warnings": "The optimiser's points go through the program's interface for dynamics, which can warn of a trajectory's energy whenever the search jumps to an unrelated structure. A real change of electronic state at a given structure shows against its single point, and is then listed as a doubt."}, "known_errors": ["This sort of step missed our check against measurements. Against 2 measured activation energies of water's and methanol's sticking on Si(001), with zero-point terms added, r²SCAN+rVV10 was off by 0.45 eV on average (123% of their mean size), and too low in each. On the same structures the error was 0.27 eV (74%) in HSE06-D3(BJ), 0.33 eV (92%) in rev-vdW-DF2, 0.15 eV (40%) in RPBE. An apparent activation energy of sticking is only a rough measure of the saddle's energy from the gas. No precursor was checked.", "In 97 random steps of this kind, searched with one potential, a second search with twice the tries found a path more than 0.1 eV lower, or one with no barrier, in 16, where barriers averaged 0.9 eV. Three slower ones hadn't ended, and neither search can find a mechanism that wasn't among its routes.", "On our structures, mostly of non-metals, VASP's single points repeated 133 of r²SCAN+rVV10's barriers to 0.008 eV on average (1% of their mean size), and 159 reaction energies to 0.012 eV (1%). A finer k-mesh moved such values by under 0.01 eV on average (under 1%), and by 0.17 eV at most.", "Energies are electronic ones, extrapolated to no smearing, with no zero-point, thermal or entropy terms and no spin–orbit coupling. They hold for this slab and coverage, and the slab's size wasn't varied for this case."], "reacting_bonds": {"site_and_mechanism": "with the molecule's Ta brought to a Ge atom bonded to three Ge, and its N to a Ge atom bonded to three Ge", "bonds_to_form": ["Ta73–Ge52", "N75–Ge53"], "bonds_to_break": ["Ta73–N75"]}, "outcome": "One saddle was found on the path.", "values": [{"quantity": "barrier", "definition": "The energy of the saddle less that of the adsorbed complex. The path itself starts 0.08 eV above the latter, and no barrier between those two was calculated.", "eV": {"r²SCAN+rVV10": 0.48, "HSE06-D3(BJ)": 0.48, "rev-vdW-DF2": 0.33, "RPBE": 0.46}, "agreement": "The slab's 3 methods with dispersion span 0.15 eV, or 31% of r²SCAN+rVV10's value.", "zero_point_term_to_add_eV": {"r²SCAN+rVV10": -0.03}}, {"quantity": "saddle's energy from the gas", "definition": "The energy of the saddle less that of the reactants apart. It's negative where the saddle lies below the gas's level.", "eV": {"r²SCAN+rVV10": -0.9, "HSE06-D3(BJ)": -1.04, "rev-vdW-DF2": -0.66, "RPBE": 1.43}, "agreement": "The slab's 3 methods with dispersion agree on the sign, and span 0.38 eV, or 42% of r²SCAN+rVV10's value. RPBE, without dispersion, has the opposite sign to r²SCAN+rVV10."}, {"quantity": "reverse barrier", "definition": "The energy of the saddle less that of the path's end.", "eV": {"r²SCAN+rVV10": 1.01, "HSE06-D3(BJ)": 1.15, "rev-vdW-DF2": 0.78, "RPBE": 0.99}, "agreement": "The slab's 3 methods with dispersion span 0.37 eV, or 37% of r²SCAN+rVV10's value.", "zero_point_term_to_add_eV": {"r²SCAN+rVV10": -0.05}}, {"quantity": "largest rise", "definition": "Each method's own largest rise from one state to a later one, between the reactants and the products, among the states that it calculated. In r²SCAN+rVV10 it's from the adsorbed complex to the saddle.", "eV": {"r²SCAN+rVV10": 0.48, "HSE06-D3(BJ)": 0.48, "rev-vdW-DF2": 0.33, "RPBE": 1.43}, "agreement": "The slab's 3 methods with dispersion span 0.15 eV, or 31% of r²SCAN+rVV10's value.", "zero_point_term_to_add_eV": {"r²SCAN+rVV10": -0.03}}, {"quantity": "adsorption energy", "definition": "The energy of the adsorbed complex less that of the reactants apart. It's negative where the gas binds, before it reacts. Only places near the reacting sites were searched.", "eV": {"r²SCAN+rVV10": -1.38, "HSE06-D3(BJ)": -1.52, "rev-vdW-DF2": -0.99, "RPBE": 0.97}, "agreement": "The slab's 3 methods with dispersion agree on the sign, and span 0.53 eV, or 38% of r²SCAN+rVV10's value. RPBE, without dispersion, has the opposite sign to r²SCAN+rVV10."}, {"quantity": "reaction energy", "definition": "The energy of the path's end less that of the reactants apart. It's negative where the step releases energy. The product is the minimum in which this path ends, and may not be the lowest.", "eV": {"r²SCAN+rVV10": -1.91, "HSE06-D3(BJ)": -2.19, "rev-vdW-DF2": -1.44, "RPBE": 0.43}, "agreement": "The slab's 3 methods with dispersion agree on the sign, and span 0.75 eV, or 39% of r²SCAN+rVV10's value. RPBE, without dispersion, has the opposite sign to r²SCAN+rVV10."}, {"quantity": "reaction energy to the lowest product found", "definition": "The same equation's energy, to the lowest product of a separate search over sites and conformers, which a learned potential proposed and DFT relaxed. No path to that product was calculated. This case's series take this value. Its route or site, before it relaxed: with the molecule's Ta brought to a Ge atom bonded to three Ge, and its N to a Ge atom bonded to three Ge. In it Ge53 is bonded to N111, Ge46, Ge45 and Ge50; Ge54 is bonded to N84, Ge43, Ge46 and Ge55; Ta73 is bonded to N75, N102, N93, N111 and Ge50; N84 is bonded to C83, C85 and Ge54. It's the lower of the two in r²SCAN+rVV10, but in RPBE the product of the plain reaction energy lies lower.", "eV": {"r²SCAN+rVV10": -2.11, "HSE06-D3(BJ)": -2.33, "rev-vdW-DF2": -1.56, "RPBE": 0.67}, "agreement": "The slab's 3 methods with dispersion agree on the sign, and span 0.77 eV, or 36% of r²SCAN+rVV10's value. RPBE, without dispersion, has the opposite sign to r²SCAN+rVV10."}], "notes": ["No rate is given, since the barrier or the vibrations that were calculated don't support one."], "states": {"about": "All of these are r²SCAN+rVV10's, unless a key names another method. An atom's number is its place in the cell, and a bonded neighbour is any atom within about 1.3 times the sum of the covalent radii, which at a saddle can be a mere contact. Energies count from the surface before the step, with any arriving gas far away. An imaginary wavenumber is from DFT's curvature along a direction that the optimiser's model gave, so its size is a lower limit. Bader's charges are left out where their basins were doubtful, and on a slab with covalent bonds between like atoms, where their signs can mislead. Löwdin's are on another scale, and are too positive by the electrons that their orbitals miss, as their mean shows. A slab's gap and edges are those of the whole thin slab at its k-points, surface states and underside included, so they aren't the material's own. Those points omit Γ, so they can overstate even the slab's gap, and serve only to compare states. Where a molecule has no bound empty level, its LUMO is a state of its box. The dipole is the whole cell's, and is positive where its positive end is on top.", "in_order": [{"state": "the surface before the step", "is": "a minimum", "bonded_neighbours_Å": {"Ge52": "Ge44 2.53, Ge45 2.53, Ge49 2.53", "Ge53": "Ge46 2.44, Ge45 2.44, Ge50 2.53"}, "loewdin_charges_e": {"Ge52": -0.09, "Ge53": 0.2, "mean of all atoms": 0.03}, "gap_eV": {"r²SCAN+rVV10": 0.42, "HSE06-D3(BJ)": 0.76}, "band_edges_from_the_vacuum_eV": {"r²SCAN+rVV10": {"highest_filled": -5.0, "lowest_empty": -4.58}, "HSE06-D3(BJ)": {"highest_filled": -5.1, "lowest_empty": -4.34}}, "dipole_e_Å": -0.15}, {"state": "the arriving gas", "is": "a molecule of TaC₁₀H₃₀N₅", "lengths_Å": {"Ta73–N75": 2.03}, "bonded_neighbours_Å": {"Ta73": "N102 1.98, N75 2.03, N111 2.03, N84 2.04, N93 2.04", "N75": "C76 1.44, C74 1.45, Ta73 2.03"}, "loewdin_charges_e": {"Ta73": 1.47, "N75": -0.41, "mean of all atoms": 0.03}, "homo_lumo_gap_eV": {"r²SCAN+rVV10": 3.62, "HSE06-D3(BJ)": 4.46}}, {"state": "the adsorbed complex", "is": "a minimum off the path, the lowest that was found with the gas whole, which may lie at another site", "energy_eV": -1.38, "lengths_Å": {"Ta73–N75": 1.97, "N102–Ge49": 2.13, "C103–Ge49": 2.81}, "bonded_neighbours_Å": {"Ge49": "N102 2.13, Ge42 2.50, Ge41 2.50, Ge52 2.62", "Ta73": "N75 1.97, N111 2.00, N93 2.03, N84 2.04, N102 2.24", "N75": "C76 1.46, C74 1.46, Ta73 1.97", "N102": "C103 1.48, C101 1.49, Ge49 2.13, Ta73 2.24", "C103": "H108 1.09, H107 1.09, H109 1.10, N102 1.48"}, "loewdin_charges_e": {"Ge49": 0.23, "Ta73": 1.48, "N75": -0.36, "N102": -0.37, "C103": -0.3, "mean of all atoms": 0.03}, "gap_eV": {"r²SCAN+rVV10": 0.53, "HSE06-D3(BJ)": 0.87}, "dipole_e_Å": 1.0, "other_bonds_since_the_reactants": "Ge49–N102 formed"}, {"state": "the path's start", "is": "a minimum", "energy_eV": -1.3, "lengths_Å": {"Ta73–Ge52": 3.21, "N75–Ge53": 3.99, "Ta73–N75": 2.1}}, {"state": "the saddle", "is": "a saddle", "energy_eV": -0.9, "lengths_Å": {"Ta73–Ge52": 3.06, "N75–Ge53": 3.02, "Ta73–N75": 2.17}, "angles_deg": {"N75–Ta73–Ge52": 78, "Ta73–N75–Ge53": 135}, "imaginary_wavenumber_per_cm": 80, "bonded_neighbours_Å": {"Ge52": "Ge45 2.47, Ge44 2.51, Ge49 2.52, Ta73 3.06", "Ge53": "Ge45 2.44, Ge46 2.49, Ge50 2.56", "Ta73": "N102 2.00, N93 2.04, N84 2.06, N111 2.07, N75 2.17, Ge52 3.06", "N75": "C74 1.46, C76 1.46, Ta73 2.17"}, "loewdin_charges_e": {"Ge52": -0.16, "Ge53": 0.22, "Ta73": 1.47, "N75": -0.45, "mean of all atoms": 0.03}, "gap_eV": {"r²SCAN+rVV10": 0.58, "HSE06-D3(BJ)": 0.93}, "dipole_e_Å": 0.5}, {"state": "the path's end", "is": "a minimum", "energy_eV": -1.91, "lengths_Å": {"Ta73–Ge52": 2.82, "N75–Ge53": 1.89, "Ta73–N75": 4.59}, "bonded_neighbours_Å": {"Ge52": "Ge44 2.50, Ge45 2.50, Ge49 2.50, Ta73 2.82", "Ge53": "N75 1.89, Ge45 2.48, Ge46 2.50, Ge50 2.58", "Ta73": "N111 1.96, N93 2.00, N102 2.00, N84 2.01, Ge52 2.82", "N75": "C76 1.45, C74 1.45, Ge53 1.89"}, "loewdin_charges_e": {"Ge52": -0.2, "Ge53": 0.34, "Ta73": 1.37, "N75": -0.41, "mean of all atoms": 0.03}, "gap_eV": {"r²SCAN+rVV10": 0.49, "HSE06-D3(BJ)": 0.85}, "dipole_e_Å": 0.79}]}, "structures": {"about": "Positions in Å of the reacting groups and the atoms that hold them, with the vacuum along +z. The slab is periodic in its plane, so two bonded atoms may be printed a cell apart. The minima and saddles are r²SCAN+rVV10's.", "the path's start": "Ge44 7.10 1.56 14.04; Ge45 9.74 4.24 13.98; Ge46 12.75 7.22 14.07; Ge49 6.35 4.97 14.87; Ge50 8.91 8.07 15.67; Ge52 8.07 3.28 15.59; Ge53 10.63 6.33 14.92; Ta73 8.61 2.94 18.74; C74 10.05 5.61 19.30; N75 9.99 4.48 18.39; C76 11.00 4.58 17.42; H77 9.98 6.56 18.75; H78 9.24 5.58 20.02; H79 11.00 5.63 19.85; H80 10.84 5.50 16.75; H81 11.03 3.72 16.74; H82 12.00 4.77 17.83; C83 5.85 4.14 19.45; N84 7.12 4.37 18.78; C85 7.05 5.60 18.04; H86 5.02 4.09 18.73; H87 5.63 4.96 20.15; H88 5.87 3.20 20.01; H89 8.00 5.83 17.56; H90 6.75 6.44 18.67; H91 6.28 5.54 17.24; C92 9.79 0.55 17.12; N93 9.99 1.59 18.10; C94 11.41 1.67 18.42; H95 8.73 0.42 16.89; H96 10.19 -0.41 17.46; H97 10.29 0.81 16.17; H98 11.76 0.73 18.85; H99 11.61 2.48 19.13; H100 12.02 1.85 17.52; C101 8.31 3.62 21.71; N102 8.90 2.76 20.70; C103 9.72 1.75 21.34; H104 7.71 4.41 21.26; H105 9.09 4.10 22.32; H106 7.67 3.04 22.40; H107 9.12 1.15 22.04; H108 10.15 1.07 20.60; H109 10.53 2.21 21.91; C110 7.32 0.19 19.18; N111 7.17 1.47 18.52; C112 5.96 1.51 17.78; H113 8.29 0.12 19.68; H114 6.53 0.05 19.94; H115 7.25 -0.64 18.47; H116 5.96 0.73 16.96; H117 5.07 1.26 18.39; H118 5.79 2.47 17.30", "the saddle": "Ge44 7.10 1.54 14.07; Ge45 9.75 4.25 13.95; Ge46 12.68 7.19 14.13; Ge49 6.36 5.00 14.87; Ge50 8.88 8.16 15.66; Ge52 8.11 3.31 15.54; Ge53 10.52 6.30 15.00; Ta73 9.05 3.29 18.46; C74 10.72 5.92 18.35; N75 10.42 4.72 17.57; C76 11.68 4.19 17.05; H77 11.33 6.63 17.78; H78 9.80 6.44 18.64; H79 11.28 5.69 19.27; H80 12.26 4.96 16.51; H81 11.51 3.37 16.36; H82 12.34 3.83 17.85; C83 6.68 4.73 19.77; N84 7.66 4.79 18.70; C85 7.36 5.87 17.81; H86 5.66 4.66 19.38; H87 6.73 5.64 20.39; H88 6.86 3.87 20.41; H89 8.16 6.01 17.09; H90 7.18 6.81 18.33; H91 6.42 5.67 17.23; C92 9.90 0.64 17.08; N93 10.23 1.68 18.02; C94 11.58 1.45 18.52; H95 8.86 0.69 16.75; H96 10.09 -0.36 17.50; H97 10.53 0.73 16.18; H98 11.64 0.47 19.00; H99 11.87 2.21 19.24; H100 12.31 1.45 17.70; C101 9.62 4.57 21.20; N102 9.64 3.38 20.36; C103 9.93 2.22 21.19; H104 9.31 5.44 20.63; H105 10.61 4.76 21.63; H106 8.92 4.43 22.03; H107 9.14 2.07 21.94; H108 10.00 1.31 20.59; H109 10.88 2.35 21.73; C110 7.57 0.58 19.07; N111 7.48 1.94 18.55; C112 6.15 2.14 18.05; H113 8.58 0.35 19.40; H114 6.89 0.45 19.92; H115 7.28 -0.16 18.31; H116 5.93 1.42 17.23; H117 5.39 1.96 18.82; H118 6.01 3.14 17.64", "the path's end": "Ge44 7.09 1.52 14.04; Ge45 9.82 4.32 14.13; Ge46 12.66 7.20 14.07; Ge49 6.25 5.05 14.79; Ge50 8.87 8.12 15.66; Ge52 7.96 3.36 15.49; Ge53 10.68 6.32 15.33; Ta73 8.10 2.69 18.22; C74 11.15 6.82 18.09; N75 11.26 5.80 17.05; C76 12.59 5.22 17.05; H77 11.85 7.67 17.94; H78 10.14 7.21 18.13; H79 11.39 6.37 19.06; H80 13.39 5.97 16.89; H81 12.68 4.48 16.25; H82 12.80 4.72 18.00; C83 6.12 4.32 19.60; N84 7.00 4.36 18.44; C85 7.05 5.69 17.89; H86 5.08 4.52 19.30; H87 6.41 5.06 20.35; H88 6.14 3.34 20.08; H89 7.84 5.77 17.13; H90 7.27 6.44 18.66; H91 6.09 5.99 17.43; C92 9.64 0.69 16.60; N93 9.73 1.75 17.58; C94 11.07 2.30 17.59; H95 8.64 0.26 16.54; H96 10.33 -0.13 16.88; H97 9.93 1.03 15.60; H98 11.81 1.52 17.82; H99 11.15 3.11 18.31; H100 11.34 2.70 16.60; C101 9.32 4.46 20.48; N102 9.09 3.15 19.90; C103 9.81 2.14 20.65; H104 8.82 5.24 19.91; H105 10.39 4.69 20.50; H106 8.97 4.50 21.52; H107 9.49 2.14 21.70; H108 9.63 1.15 20.23; H109 10.89 2.32 20.63; C110 7.38 -0.20 18.87; N111 6.94 1.13 18.48; C112 5.49 1.20 18.42; H113 8.47 -0.26 18.89; H114 7.00 -0.46 19.87; H115 7.02 -0.95 18.16; H116 5.11 0.45 17.72; H117 5.04 1.00 19.40; H118 5.15 2.18 18.06"}, "run_times": ["search for the step's paths with the learned potential PET-MAD and D3(BJ) (118 atoms): 6,437 s on 16 vCPUs (AMD EPYC).", "first guesses at the step's saddles with the learned potential PET-MAD and D3(BJ) (118 atoms): 711 s on 16 vCPUs (AMD EPYC).", "searches for saddles and their ends with a learned potential, and not DFT, 3 runs (118 atoms): 28 to 458 s each on one shared H100.", "turning groups about their bonds, with no energies: 3 s on 4 vCPUs (AMD EPYC).", "relaxations with a learned potential, and not DFT, 2 runs (118 atoms): 30 to 33 s each on one shared H100.", "checks of the proposed structures with the learned potential PET-MAD and D3(BJ), 2 runs (118 atoms): 33 to 205 s each on 8 vCPUs (AMD EPYC).", "r²SCAN+rVV10 relaxation in our DFT code, with the learned potential PET-MAD choosing the steps, 9 runs (72 to 118 atoms): 82 to 825 s each on 16 vCPUs (AMD EPYC, Intel Xeon).", "r²SCAN+rVV10 single point in our DFT code, with a search for lower electronic states, 12 runs (72 to 118 atoms): 233 to 945 s each on 16 vCPUs (AMD EPYC, Intel Xeon, Intel Xeon Platinum 8488C).", "r²SCAN+rVV10 relaxation of a molecule in our DFT code, with the learned potential PET-MAD choosing the steps (46 atoms): 51 s on 16 vCPUs (AMD EPYC).", "r²SCAN+rVV10 single point of a molecule in our DFT code, with a search for lower electronic states (46 atoms): 48 s on 16 vCPUs (AMD EPYC).", "r²SCAN+rVV10 search for saddles and their ends in our DFT code, with the learned potential PET-MAD choosing the steps (118 atoms): 1,534 s on 16 vCPUs (AMD EPYC).", "search for the lowest product with the learned potential PET-MAD and D3(BJ) (118 atoms): 908 s on 16 vCPUs (AMD EPYC).", "rev-vdW-DF2 single point in our DFT code, with a search for lower electronic states, 2 runs (72 to 118 atoms): 126 to 159 s each on 16 vCPUs (AMD EPYC).", "RPBE single point in our DFT code, with a search for lower electronic states, 2 runs (72 to 118 atoms): 99 to 140 s each on 16 vCPUs (AMD EPYC).", "HSE06-D3(BJ) single point in our DFT code, with a search for lower electronic states (118 atoms): 27 s on one H100.", "rev-vdW-DF2 single point of a molecule in our DFT code, with a search for lower electronic states (46 atoms): 58 s on 16 vCPUs (Intel Xeon).", "RPBE single point of a molecule in our DFT code, with a search for lower electronic states (46 atoms): 44 s on 16 vCPUs (Intel Xeon).", "HSE06-D3(BJ) single point of a molecule in our DFT code, with a search for lower electronic states (46 atoms): 14 s on one H100.", "HSE06-D3(BJ) single point in our DFT code, with a search for lower electronic states (72 atoms): 24 s on one H200.", "rev-vdW-DF2 single points on 3 structures in our DFT code, with a search for lower electronic states (118 atoms): 418 s on 16 vCPUs (AMD EPYC).", "RPBE single points on 3 structures in our DFT code, with a search for lower electronic states (118 atoms): 461 s on 16 vCPUs (AMD EPYC).", "HSE06-D3(BJ) single points on 3 structures in our DFT code, with a search for lower electronic states (118 atoms): 88 s on one H100.", "r²SCAN+rVV10 force constants by finite differences in our DFT code, 5 runs (46 to 118 atoms): 541 to 3,411 s each on 16 vCPUs (AMD EPYC, Intel Xeon)."]}